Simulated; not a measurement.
{"formula": "BaSeF6", "space_group": "R-3m", "property": "spin–orbit splittings at the band edges", "method": {"name": "r²SCAN with spin–orbit coupling", "program": "our DFT code", "known_error": "In our tests on 11 semiconductors with no atom heavier than tellurium, r²SCAN's split-off energies were typically 5% under the measured ones (in Carrier and Wei, arXiv:cond-mat/0403409), while its gaps are usually too narrow, and its spin splittings have had only one test against measurement (Sakano et al., arXiv:1205.3005)."}, "notes": ["The bands, and so the gap, were made self-consistent with spin–orbit coupling, with no atom moved.", "The crystal has an inversion, which with time reversal keeps every level twofold, so no band's spins are split.", "Coordinates of k are in the reciprocal axes of the conventional cell.", "The remaining notes are on the crystal's structure and ground state.", "The gap of a halide in r²SCAN is typically 25 to 35% too narrow, by our tests."], "structure": {"cell": {"a": 5.311, "c": 15.208}, "sites": [["Ba", "3a", 0, 0, 0], ["Se", "3b", 0, 0, 0.5], ["F", "18h", 0.1667, 0.8333, 0.4225]], "relaxed_in": "r²SCAN", "starting_structure": "a calculated one from the Alexandria database"}, "values": {"r²SCAN_gap_without_the_coupling_eV": 4.22, "r²SCAN_gap_with_the_coupling_eV": 4.2, "valence_top_at": "near k = (0.33, 0.38, 0.27)", "conduction_bottom_at": "zone-boundary point k = (0.5, 0, 0.5)", "valence_spin_splitting_meV": 0, "valence_spin_splitting_coefficient_α_eV_Å": 0, "conduction_spin_splitting_meV": 0, "conduction_spin_splitting_coefficient_α_eV_Å": 0}, "ground_state": {"method": "r²SCAN", "program": "our DFT code", "energy_above_hull_meV_per_atom": 139, "magnetic_order": "none"}, "repeats": [{"of": "a study of the band edges with spin–orbit coupling", "report": ["VASP calculated the crystal again in r²SCAN with spin–orbit coupling, self-consistently and with no atom moved. VASP's levels were taken at the k-points of our DFT code's edges. The bands without the coupling are our DFT code's.", "Band gap with the coupling: 4.22 eV, indirect, from a point near k = (0.33, 0.38, 0.27) to the zone-boundary point k = (0.5, 0, 0.5). Here k is in the reciprocal axes of the conventional cell.", "Without the coupling, neither edge is a threefold level that lies clear of the other bands, so no split-off energy is given.", "The crystal has an inversion, which with time reversal keeps every level twofold, so no band's spins are split."]}], "notes_on_the_results": {"notes": ["Without the coupling, neither edge is a threefold level that lies clear of the other bands, so no split-off energy is given.", "The remaining notes are on the crystal's structure and ground state.", "Another structure of this formula, one from Alexandria in space group R-3m too but with its atoms arranged differently, lies 95 meV per atom below the crystal."]}, "run_times": {"this_property": ["Our DFT code, r²SCAN+SOC single point with band energies (8 atoms, 108 k-points, with a search for the band edges over many further k-points): 6 s on 16 vCPUs (AMD EPYC)."]}}